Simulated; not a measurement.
{"formula": "ZnV3O7", "space_group": "P-1", "property": "a calculation that gave no result", "of": {"calculation": "a core-hole calculation", "settings": {"element": "V", "functional": "r2scan+u"}}, "method": {"name": "a core-hole calculation in r²SCAN+U, for the crystal as relaxed in r²SCAN+U (U = 1 eV on V)", "program": "dft"}, "notes": ["The remaining notes are on the crystal's structure and ground state.", "r²SCAN+U can choose the wrong magnetic order, or give one to a crystal that really has none.", "A U can give moments to a compound with one d electron that really has none, as it does the metal SrVO₃, and VO₂, whose ions really pair."], "structure": {"cell": {"a": 6.516, "b": 6.592, "c": 6.627, "alpha": 71.08, "beta": 71.4, "gamma": 72.09}, "sites": [["Zn", "2i", 0.1457, 0.127, 0.1158], ["V", "2i", 0.1234, 0.2755, 0.5758], ["V", "2i", 0.2791, 0.5852, 0.1289], ["V", "2i", 0.4236, 0.8543, 0.7079], ["O", "2i", 0.011, 0.3271, 0.8739], ["O", "2i", 0.117, 0.9879, 0.6752], ["O", "2i", 0.1685, 0.5805, 0.4439], ["O", "2i", 0.2568, 0.2632, 0.2614], ["O", "2i", 0.3343, 0.877, 0.0004], ["O", "2i", 0.4151, 0.5501, 0.8365], ["O", "2i", 0.4458, 0.1655, 0.5775]], "relaxed_in": "r²SCAN+U (U = 1 eV on V)", "starting_structure": "a guess, made by putting other elements into another crystal's structure, and relaxing or resizing it with learned potentials"}, "ground_state": {"method": "r²SCAN+U", "program": "dft", "energy_above_hull_meV_per_atom": 89, "magnetic_order": "ferrimagnetic"}, "notes_on_the_results": {"notes": ["The DFT code gave no binding energy, since with the hole the supercell's moments or occupations changed by more than it allows for a hole.", "The remaining notes are on the crystal's structure and ground state.", "The crystal's relaxation began in space group R-3 with 22 atoms in the primitive cell, and didn't keep that symmetry."]}, "run_times": {"this_calculation": ["r²SCAN+U single point (22 atoms, 32 k-points, spin-polarised): 25 s on 16 vCPUs (Intel Xeon).", "PBEsol+U DFPT permittivity and Born charges with their ground state (22 atoms, 150 k-points, further k-points of its own for the field's response, spin-polarised): 2.1 min on 16 vCPUs (AMD EPYC).", "pydefect, image-charge correction: 2 s on 4 vCPUs (AMD EPYC).", "r²SCAN+U ΔSCF core-level binding energy from a ground state and a core-hole run (88 atoms, 8 k-points, spin-polarised): 7.5 min on 16 vCPUs (AMD EPYC).", "r²SCAN+U ΔSCF core-level binding energy from a ground state and a core-hole run, with its final state rejected (88 atoms, 8 k-points, spin-polarised): 14 min on 16 vCPUs (Intel Xeon).", "Together these used 6.3 vCPU-hours."]}}